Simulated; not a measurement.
{"formula": "Rb3BiPa2O9", "space_group": "P-3m1", "property": "refractive index and optical absorption", "method": {"name": "r²SCAN by independent particles, moved to HSE06's gap, without excitons, local fields, phonons or spin–orbit coupling", "program": "dft", "known_error": "In our tests on 54 crystals with direct gaps over 1.2 eV, it missed the refractive index measured below the gap by 3% on average, while Abbe numbers were about a quarter too high, and absorption near the edge was often only half the measured."}, "notes": ["If p, d or f levels of Bi and Pa form a band edge, spin–orbit coupling mixes them, which can brighten a weak or forbidden transition, though not one that parity forbids. r²SCAN misplaces the f levels of Pa, so the transitions from or to them are unreliable.", "The onsets share the error of HSE06's gap. In our three tests on gaps that end in an empty f level, HSE06 without spin–orbit coupling lay 0 to 1.1 eV above the measured optical gap.", "The remaining notes are on the crystal's structure and ground state.", "Few compounds of Pa have been made, so a missing competing phase is likelier than usual.", "Where empty 5f levels set the gap, that in r²SCAN can be far narrower than a hybrid functional's, and we haven't tested it against measurement.", "With spin–orbit coupling a gap in r²SCAN is usually too narrow, so it needn't be nearer the real one than the gap without."], "caution": "Some of these results are doubtful; see the notes after them.", "values": {"refractive_index_at_long_wavelengths": 2.09, "electronic_permittivity": 4.36, "refractive_index_at_589_nm": 2.18, "refractive_index_at_589_nm_by_polarisation": {"across c": 2.18, "along c": 2.17}, "birefringence_at_long_wavelengths": 0.005, "birefringence_at_589_nm": 0.006, "abbe_number": 14, "onset_of_direct_absorption_at_1_per_μm_eV": 3.34, "onset_above_band_gap_eV": 0.22, "onset_of_direct_absorption_at_10_per_μm_eV": 3.4, "direct_absorption_at_589_nm_per_μm": 0, "efficiency_of_an_ideal_solar_cell_0.5_μm_thick_by_direct_absorption_percent": 1.9}, "structure": {"cell": {"a": 6.114, "c": 7.492}, "sites": [["Rb", "1a", 0, 0, 0], ["Rb", "2d", "1/3", "2/3", 0.3355], ["Bi", "1b", 0, 0, 0.5], ["Pa", "2d", "1/3", "2/3", 0.8283], ["O", "3e", 0.5, 0, 0], ["O", "6i", 0.1643, 0.8357, 0.6641]], "relaxed_in": "r²SCAN", "starting_structure": "a calculated one from the Alexandria database"}, "ground_state": {"method": "r²SCAN", "program": "dft", "energy_above_hull_meV_per_atom": 0, "magnetic_order": "none"}, "notes_on_the_results": {"notes": ["Every transition is moved up by 0.97 eV, which makes the least direct gap 3.34 eV, as in HSE06. The band gap in HSE06 is 3.12 eV, and without phonons nothing is absorbed between the two.", "The transition across r²SCAN's least direct gap, at K, is weak: its Kane energy 2|p|²/m is 0.33 eV, as a mean over polarisations (0.00 across c and 0.99 along c). The first transition at that point whose mean Kane energy is 1 eV or more lies 0.52 eV higher. But absorption is strong just above that gap, so the transition across the least direct gap doesn't describe the edge.", "The polarisations' onsets lie close together: their spread, from where one reaches 1 per μm to where all do, is 0.01 eV.", "Up to 10 eV, the mean ε₂, smoothed by 0.1 eV, has peaks of 2.7 at 3.6 eV, 4.0 at 5.3 eV, 5.8 at 7.0 eV and 4.5 at 9.5 eV.", "Sunlight (AM1.5G) offers 1.3 mA/cm² above the band gap of 3.12 eV, of which a film 500 nm thick on a mirror, with no reflection at its front, absorbs 0.7 by direct transitions. With only the radiative loss of a perfect absorber with that gap, a film's efficiency would be 1.9%.", "Spin–orbit coupling, which is left out, narrows the least direct gap by 0.26 eV, and may move the onsets by as much. A solar cell's efficiency could be far from this one."]}, "run_times": {"this_property": ["HSE06 single point with band energies (15 atoms, 36 k-points, bands at 4 k-points): 92 s on 16 vCPUs (Intel Xeon).", "r²SCAN single point with independent-particle optics (15 atoms, 100 k-points, 135 bands, k·p interpolation between the k-points): 69 s on 4 vCPUs (Intel Xeon).", "r²SCAN single point with independent-particle optics (15 atoms, 100 k-points, 1 k-point for the optics, 47 empty bands): 24 s on 4 vCPUs (Intel Xeon).", "Together these used 31 vCPU-minutes."]}}